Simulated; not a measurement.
{"film": "NiAl", "face": "NiAl(110)", "precursor": "Ni(CH2CHCH2)Cp", "co_reactants": ["Al(CH3)3", "H2"], "abbreviations": {"CpH": "cyclopentadiene, C5H6", "Cp": "cyclopentadienyl, C5H5"}, "about": "A calculated cycle of thermal atomic layer deposition (ALD), in growth on one face of the film itself, so it says nothing of nucleation on another material. Its values are calculated, and use a measurement only where they say so. The precursor and the process may never have been tried, and volatility wasn't calculated. * marks an adsorbed species, (g) a gas and (s) a solid. Formulas show which atoms are joined, and no multiple bonds.", "caveat": "In rev-vdW-DF2's tests of this slab with Cl, CO and an adatom, a finer k-mesh than the energies' moved an energy of adsorption by up to 0.02 eV (1.2%), a wider cell (where the site was the same) by 0.01 eV (1.1%), and more held layers by 0.04 eV (2.9%), where the percentages are of those energies' mean size.", "series": ["Thermal ALD on NiAl(110) with Al(CH3)3 and then H2, in which the metal's precursor changes", "Thermal ALD on NiAl(110) from Ni(CH2CHCH2)Cp, in which the co-reactant changes", "Thermal ALD from Ni(CH2CHCH2)Cp and Al(CH3)3 and then H2, in which the film or its face changes"], "conditions": "Ni(CH2CHCH2)Cp at 10 Pa for 2 s, then Al(CH3)3 at 100 Pa for 10 s, then H2 at 100 Pa for 10 s, each followed by 5 s in vacuum. Single Al(CH3)3 units are in equilibrium with larger molecules, which are taken to land as such units with no barrier.", "method": {"slab": "The slab was cut from the crystal at rev-vdW-DF2's lattice (a = 2.881 Å), and is 6.2 Å thick, with its lowest 50% of atoms held and Al and Ni outermost. In rev-vdW-DF2 it had the lowest surface energy of 8 endings of 5 low-index faces that aren't polar, each in its smallest cell, at chemical potentials midway between those of the film's equilibria with its two neighbouring solids.", "dft": "Plane-wave PAW DFT in our DFT code. Each adsorbed fragment and each step was calculated alone on a slab about 11 to 14 Å wide. Learned potentials proposed poses and paths, and rev-vdW-DF2 gave the structures and the adsorbates' harmonic vibrations. r²SCAN+rVV10, optB88-vdW and RPBE are single points on those. optB88-vdW is close kin to rev-vdW-DF2, so their agreement shows little. RPBE has no dispersion, and can leave a molecule unbound on those structures, which acts as a false barrier to its landing, so its kinetics means little for bulky precursors.", "network": "The steps were listed by rule: the loss of each ligand, the scissions of small fragments, chosen transfers of H and of ligands, and the ways to volatile products. A step outside that list may be faster. A metal complex or silane that any of our cycles doses is taken only in the pose in which it lands, even where a step makes it on the face. Some have a form that is lower by 0.2 to about 2 eV, so such a step can be far too slow. A larger ligand breaks down only by the one or two routes that a rough search with the learned potential PET-MAD found easiest, and takes H in one order. That choice matters: for one Ru precursor, adding other cycles' carbon fragments cut the growth 7 to 600 times, and the precursor's own deposition thousands of times. The co-reactant by itself runs on all this cycle's steps, which depend on the precursor's ligands, so its own deposit, and whether growth counts as self-limited, can differ greatly between cycles on one face.", "rates": "Harmonic transition-state theory, on the adsorbates' own modes less a saddle's lowest, with those under 50 cm⁻¹ raised to that, and ideal gases with their full entropy. There's no tunnelling, and equivalent paths count once. Diffusion and a molecule's landing in its adsorbed state are assumed to have no barrier. An atom joins or leaves a solid, with no barrier, as a bare adatom. On a flat face a lone one usually lies well above the solid, so the last ligand may leave more easily at a real step or island. A metal atom can also do so with one of the face's O, as at a kink, and in a further run with one halogen. Either can give etching, which may or may not be real. Where DFT's layers of a compound film's own elements, or of Al or Zn, gather into islands, atoms also pass straight between those and the solids, which can speed etching as well as growth, though a step's values are a lone adatom's. Other atoms first have to leave theirs.", "simulation": "Our own mean-field rate equations, with 15 sites a nm² and nothing fitted to measurements, ran from the clean face for up to 100 cycles. Residues can go on building up for thousands, so even a growth that isn't marked as still changing may later fall, or stop. By-products never return, one with a metal, Si or B but no C or H leaves no faster than its vapour pressure in that functional allows (where it isn't also a reactant, and the calculated solids and 100 Pa of O2 can make it up; RPBE's is often many powers of ten above the others', and can give false etching), and the face keeps its structure. In a cycle, residues stay on top and block the face, and a solid that their chemical potentials favour is only noted. The precursor was also run by itself, on the steps that all its cycles on this face share, and once more with its metal's carbides, nitrides, oxides and phosphides free to grow and one atomic layer of the film within reach. Any carbon of its own can also become graphite, with no barrier, in a third such run, and in no other. In those three its own O, and its N except on a nitride, are crowded as its other fragments are. No other solid has a surface of its own, so the model can miss the growth of an oxide that ends a real window. The cycles ended sooner only where they repeated exactly, or were very slow to integrate. Any others are marked as still changing if their deposit varied by over 5% plus 0.005 atoms a nm² in the last 30, unless they swing. A swing's mean can depend on the time steps. The metal and each calculated compound of the film's two elements can grow, with no barrier to nucleation or to mixing, though a bare metal atom reaches a compound only through its pure solid, and one atomic layer of the earlier film can react in each cycle, or in the whole of a reactant's run by itself. Many windows rest on that depth. Bare foreign adatoms that are under 1e-20 a site name no solid, unless the face also holds islands of them, or bare carbon chains.", "crowding": "A fragment's binding weakens as in DFT's layers of it, or of one with the same two or more atoms other than H, and steeply beyond the densest, which a small cell can make too sharp for a large ligand. Any other, and NH3, is raised by the layer's spreading pressure times its van der Waals footprint, and if it's volatile by at most its binding. Any attraction in DFT's layers is left out, unless single atoms gather into islands. A gas with a calculated vapour pressure counts as volatile above 1e-4 Pa, a sharp switch that can itself start or stop the growth. Only this cycle's own layers lend their curves, so another cycle on this face may crowd the same fragment differently. A molecule that may lie on top of the layer takes almost no room, so one that evaporates slowly can pile up past a layer. A metal complex's saddle is raised as its reactants are, and any other by the mean of its two sides. There are no hydrogen bonds between unlike species, so NH3 and H2O are hindered too much. In 5678 of our rev-vdW-DF2 calculations of a fragment or a saddle in a layer of another, made after this rule was chosen, the mean rise was 0.52 eV, and 0.80 eV by this rule, whose mean error was 0.50 eV (77% of the rises' mean size). 40% of those layers were of O, CO, Cl or F, and 75% on pure metals. A full layer can jam, since a step's products need their whole size in it, which can give a false lack of growth. Growth can be very sensitive to those sizes: making one residue 7% smaller cut one cycle's a hundredfold, and giving fragments that differ only in H their own sizes, in place of one, moved some onsets by over 200 K, in several functionals alike. The model also assumes that H crowds only H, that bare metal atoms crowd only each other, that a co-reactant's own O, N, halogen, Si, B, Al or Zn species crowd only each other (but for O beside a halide or oxide precursor), and that all the rest crowd each other. In DFT's layers those groups do crowd each other. The assumption stands in for a real layer's defects and for reactions on top of it, so the groups' amounts can add up to more than a real face holds. One further run has a single group. Where a layer was calculated in two cells, and its lone fragment binds more strongly in the wider one than in the narrower, that gain is left out, as is any smaller repulsion."}, "checks_against_measurements": ["This model missed our pass mark against published processes (70% of each outcome right, and temperatures within 50 K, better than guessing their median and 75% in order). So did an earlier version, whose cases guided its changes. It ran at its own doses, on flat faces, and is fitted to no case, but wasn't built blind to any. Growth counted, self-limited or not, at any temperature that the paper tried, unless one foreign solid stayed favoured. The figures are rev-vdW-DF2's. Its new cases are too few for a pass. Of 6 processes that grew the metal, it grew it in 3, but all of those are just old cases with one more dose. In 6 that grew an oxide or a nitride, it grew no metal, but nothing else either. For 7 precursors, its temperatures of decomposition were a mean 219 K from the published ones (42% of the absolute temperature; +162 K with its sign), or 120 K (23%; +40 K) if their carbon can become graphite, against 85 K for guessing their median. Many of the published ones are only upper bounds, and one is disputed. On the old cases, which are no test of the changes, it grew the metal in 19 of the 24 that did (RPBE in 4, and rev-vdW-DF2 in 2 if every adsorbate crowds every other), and wrongly in 3 of the 11 that didn't. It was off by 78 K (16%; +58 K) in 18 lowest reported temperatures of growth, against 47 K for guessing, and by 267 K (50%; +255 K) in 8 of decomposition, or 126 K (24%; +37 K) with graphite, against 86 K. Temperatures outside 50 to 650 °C count as those ends, and without graphite 9 of the 15 precursors didn't decompose below 650 °C. Most of the processes that grew the metal burn the ligands of Ru, Rh or Ir, and none confirms the model's growth from a chloride, or of a silicide or an aluminide.", "Against the tabulated enthalpies of 26 whole reactions of 12 precursors (halides, carbonyls and RuO₄), for each molecule of precursor, the mean absolute error was 1.57 eV (47% of the mean size) in rev-vdW-DF2, 1.59 (47%) in r²SCAN+rVV10, 1.94 (57%) in optB88-vdW and 1.76 (52%) in RPBE. Every one was too far uphill in every method, so the methods' spread doesn't show this error. VASP repeated three of them in all but RPBE, and was a further 0.05 to 0.36 eV uphill (2% to 13% of the error). In rev-vdW-DF2, 93 differences between them of over 0.3 eV (5.1 on average) were 15% off, and 95% had the right sign. So rev-vdW-DF2 missed our pass mark (0.5 eV and 15%). For 3 that burn two precursors' ligands, the mean absolute error was 5.53 eV (8.9% of the mean size) in rev-vdW-DF2, 4.46 (7.1%) in r²SCAN+rVV10, 5.67 (9.1%) in optB88-vdW and 4.88 (7.8%) in RPBE. So rev-vdW-DF2 missed our pass mark (the same).", "Against 15 barriers of small molecules on Ru, Rh, Ir and NiAl, derived from measurements (three are those of functionals that match molecular beams, one of them RPBE), the mean absolute error was 0.41 eV (46% of the mean size) in rev-vdW-DF2, 0.50 (55%) in r²SCAN+rVV10, 0.35 (39%) in optB88-vdW and 0.16 (18%) in RPBE. On average rev-vdW-DF2 put the 7 from the gas 0.56 eV (77%) too low, the 5 splittings on the surface 0.29 eV (31%) too low and the 3 recombinations 0.28 eV (22%) too high. In rev-vdW-DF2, 29 differences between them of over 0.2 eV (0.87 on average) were 58% off, and 86% had the right sign. So rev-vdW-DF2 missed our pass mark (0.2 eV and 25%, with differences under 50% off and 85% right in sign). RPBE met it. Trends between faces are barely tested. No measured case had a halogen, a precursor or a large ligand, or was on Mo or a silicide.", "Against 9 binding energies of H, O and small molecules on Ru, Rh and Ir, derived from measurements, the mean absolute error was 0.33 eV (29% of the mean size) in rev-vdW-DF2, 0.49 (43%) in r²SCAN+rVV10, 0.33 (29%) in optB88-vdW and 0.29 (25%) in RPBE. In rev-vdW-DF2, all of them were too strong. RPBE's error is mostly that of NH₃ and two alkanes, which it binds too weakly or not at all. In rev-vdW-DF2, 7 differences between them of over 0.2 eV (0.61 on average) were 25% off, and 100% had the right sign. So rev-vdW-DF2 missed our pass mark (0.2 eV and 25%, with differences under 50% off and 85% right in sign). Trends between faces are barely tested. No measured case had a halogen, a precursor or a large ligand, or was on Mo or a compound."], "this_network": {"fragments": 76, "steps": {"with a saddle": 101, "with no saddle on their lowest proposed path": 6, "with an estimated top": 2}, "layers": 12}, "how_steps_are_given": "Each functional's list is the reaction energy and the barrier (electronic, in eV), and log10 of the rate constant per second at 200, 300 and 400 °C. All are for the bare face, and count from reactants that lie apart, so crowding changes them. A rate is the constant times each reactant's coverage, and a landing's is for one site at its dose's pressure. The bonds and the prefactor are rev-vdW-DF2's, and the prefactor goes with the electronic barrier at 300 °C. The lists of fastest steps rank only scissions, chosen transfers and desorption, and not additions or most other reverse steps, which may be faster.", "cycle": {"simulation": "rev-vdW-DF2's at 350 °C", "outcome": "self-limited growth, off the film's composition, with solid C favoured", "its last cycle's balance for each Ni atom, to two figures, without traces but with side reactions, which an endless supply of gas can make huge": "Ni(CH2CHCH2)Cp(g) + 31 Al(CH3)3(g) → 0.033 Ni2Al3(s) + 0.0084 Ni3Al4(s) + 0.91 NiAl3(s) + 11 Al(s) + 0.4 Al(CH3)2Cp(g) + 5.1 AlCp(g) + 11 AlH(CH3)2(g) + 1.9 CpH(g) + 4.4 CH3CCH(g) + 0.16 C2H4(g) + 12 C2H2(g) + 59 H2(g) + 1.8 CH3(g) + 0.18 CH4(g)", "route": "One closed route along that cycle's net flows, for one unit of NiAl3. Others run beside it, so its net reaction needn't be the balance. On balance this route takes up no H2. It builds more of a large ligand than it takes up, by running that ligand's breakdown backwards. That is unlikely to be real, as the listed steps can make few other large molecules.", "net": {"reaction": "Ni(CH2CHCH2)Cp(g) + 5 Al(CH3)3(g) → NiAl3(s) + 2 AlCp(g) + 13/2 C2H2(g) + 16 H2(g)", "electronic energy, and free energy at 200, 300 and 400 °C with each gas at 1 bar, in eV": {"rev-vdW-DF2": [21.2, 8.43, 6.39, 4.32], "r²SCAN+rVV10": [23.97, 11.2, 9.16, 7.09], "optB88-vdW": [21.33, 8.56, 6.52, 4.45], "RPBE": [21.19, 8.42, 6.38, 4.31]}, "agreement": "The functionals agree on the sign at 300 °C, where they differ by up to 2.78 eV, or 39% of its mean size.", "by_other_methods": {"about": "Enthalpy at 298 K, partly from measurement. The gases and the solid's free atoms are in each method, in Gaussians, with rev-vdW-DF2's vibrations. The atoms condense by their elements' measured enthalpies of sublimation (CRC Handbook, 2000), and a compound forms from its elements in rev-vdW-DF2. It has no spin–orbit coupling, whose lowering of a heavy atom would put deposition further downhill. No rate or simulation uses it. Against the tabulated enthalpies of 12 reductions of gaseous halides and oxides by H₂, the mean absolute error was 0.46 eV (20% of the mean size) in ωB97M-V, 0.55 (23%) in ωB97M(2) and 0.35 (15%) in CCSD(T). So ωB97M-V missed our pass mark (0.5 eV and 15%). On the 26 reactions by which the slabs' methods were checked, the mean absolute error was 0.72 eV (21% of the mean size) in ωB97M-V, 0.85 (25%) in ωB97M(2) and 0.32 (9.4%) in CCSD(T). On the 3 that burn ligands, the mean absolute error was 1.68 eV (2.7% of the mean size) in ωB97M-V, 1.68 (2.7%) in ωB97M(2) and 0.32 (2.1%) in CCSD(T) (on the 1 that gave a value). No scored case had Rh or Ir. The double hybrid ωB97M(2) can break down on Ni and Co complexes: it gives 4.0 eV for Ni(CO)4 → Ni + 4 CO, over twice CCSD(T)'s 1.9. No scored case had Co.", "enthalpy_at_25_°C_eV": {"CCSD(T)": 19.03, "ωB97M-V": 19.18, "ωB97M(2)": 20.63}}}, "doses": [{"dose": "Ni(CH2CHCH2)Cp", "sum": "Ni(CH2CHCH2)Cp(g) + 3 Al* → NiAl3(s) + CCHCHCHC* + 7/2 H2(g) + C2* + C*", "steps": [{"step": "Ni(CH2CHCH2)Cp(g) → Ni(CH2CHCH2)(Cp)*", "rev-vdW-DF2": [-0.6, 0.0, 3.8, 3.8, 3.7], "r²SCAN+rVV10": [-0.67, 0.0, 3.8, 3.8, 3.7], "optB88-vdW": [-0.69, 0.0, 3.8, 3.8, 3.7], "RPBE": [0.18, 0.18, -2.3, -1.8, -1.3]}, {"step": "Ni(CH2CHCH2)(Cp)* → Ni(cyclo[CCHCHCHCH])(CH2CHCH2)* + H*", "rev-vdW-DF2": [-0.82, 0.79, 5.0, 6.2, 7.1], "r²SCAN+rVV10": [-1.05, 0.69, 6.1, 7.1, 7.9], "optB88-vdW": [-0.65, 0.89, 3.9, 5.3, 6.3], "RPBE": [0.15, 1.32, -0.6, 1.6, 3.1], "bonds_at_the_saddle": "C–H 1.47 Å", "log10_prefactor": 13.2}, {"step": "Ni(cyclo[CCHCHCHCH])(CH2CHCH2)* → Ni(CH2CHCH2)* + cyclo[CCHCHCHCH]*", "rev-vdW-DF2": [0.32, 0.72, 6.2, 7.5, 8.4], "r²SCAN+rVV10": [0.38, 0.81, 5.2, 6.7, 7.7], "optB88-vdW": [0.23, 0.62, 7.2, 8.3, 9.1], "RPBE": [0.2, 0.61, 7.3, 8.4, 9.2], "bonds_at_the_saddle": "Ni–C 2.43 Å", "log10_prefactor": 13.8}, {"step": "cyclo[CCHCHCHCH]* → cyclo[CCCHCHCH]* + H*", "rev-vdW-DF2": [0.14, 0.7, 6.8, 8.0, 8.8], "r²SCAN+rVV10": [0.0, 0.71, 6.7, 7.9, 8.7], "optB88-vdW": [0.15, 0.69, 6.9, 8.0, 8.8], "RPBE": [0.01, 0.66, 7.3, 8.3, 9.1], "bonds_at_the_saddle": "C–H 1.69 Å", "log10_prefactor": 14.1}, {"step": "cyclo[CCCHCHCH]* → CCHCHCHC*", "rev-vdW-DF2": [-0.09, 0.7, 6.0, 7.2, 8.1], "r²SCAN+rVV10": [-0.18, 0.76, 5.3, 6.7, 7.6], "optB88-vdW": [-0.06, 0.7, 6.0, 7.3, 8.1], "RPBE": [-0.02, 0.78, 5.2, 6.6, 7.5], "bonds_at_the_saddle": "C–C 2.06 Å", "log10_prefactor": 13.4}, {"step": "Ni(CH2CHCH2)* → Ni(CH2CHCH)* + H*", "rev-vdW-DF2": [0.55, 1.24, 0.4, 2.4, 3.9], "r²SCAN+rVV10": [0.41, 1.19, 1.0, 2.9, 4.3], "optB88-vdW": [0.65, 1.39, -1.2, 1.1, 2.7], "RPBE": [0.95, 1.52, -2.5, 0.0, 1.8], "bonds_at_the_saddle": "C–H 1.62 Å", "log10_prefactor": 13.3}, {"step": "Ni(CH2CHCH)* → Ni* + CH2CHCH*", "rev-vdW-DF2": [0.49, 0.89, 3.6, 5.3, 6.4], "r²SCAN+rVV10": [0.56, 1.04, 2.0, 3.9, 5.3], "optB88-vdW": [0.48, 0.83, 4.2, 5.7, 6.8], "RPBE": [0.56, 0.87, 3.8, 5.4, 6.5], "bonds_at_the_saddle": "Ni–C 2.42 Å", "log10_prefactor": 13.1}, {"step": "CH2CHCH* → CHCHCH* + H*", "rev-vdW-DF2": [0.04, 0.65, 7.4, 8.4, 9.1], "r²SCAN+rVV10": [-0.08, 0.66, 7.2, 8.3, 9.1], "optB88-vdW": [0.07, 0.68, 7.1, 8.2, 9.0], "RPBE": [0.17, 0.71, 6.7, 7.9, 8.7], "bonds_at_the_saddle": "C–H 1.83 Å", "log10_prefactor": 14.1}, {"step": "CHCHCH* → C2H2* + CH*", "rev-vdW-DF2": [0.06, 0.96, 3.2, 4.9, 6.1], "r²SCAN+rVV10": [0.0, 0.92, 3.6, 5.3, 6.4], "optB88-vdW": [0.09, 1.05, 2.2, 4.1, 5.4], "RPBE": [0.0, 0.91, 3.8, 5.4, 6.5], "bonds_at_the_saddle": "C–C 1.90 Å", "log10_prefactor": 13.4}, {"step": "C2H2* → CHC* + H*", "rev-vdW-DF2": [0.48, 1.43, -0.3, 2.1, 3.8], "r²SCAN+rVV10": [0.38, 1.49, -1.0, 1.5, 3.3], "optB88-vdW": [0.51, 1.46, -0.7, 1.8, 3.6], "RPBE": [0.63, 1.56, -1.7, 1.0, 2.9], "bonds_at_the_saddle": "C–H 1.53 Å", "log10_prefactor": 14.7}, {"step": "CHC* → C2* + H*", "rev-vdW-DF2": [0.31, 1.29, 0.7, 2.9, 4.4], "r²SCAN+rVV10": [0.23, 1.29, 0.6, 2.8, 4.4], "optB88-vdW": [0.3, 1.3, 0.5, 2.7, 4.3], "RPBE": [0.36, 1.33, 0.2, 2.5, 4.1], "bonds_at_the_saddle": "C–H 1.44 Å", "log10_prefactor": 14.2}, {"step": "CH* → C* + H*", "rev-vdW-DF2": [0.27, 1.14, 2.3, 4.2, 5.6], "r²SCAN+rVV10": [0.14, 1.1, 2.8, 4.7, 6.0], "optB88-vdW": [0.32, 1.2, 1.7, 3.8, 5.2], "RPBE": [0.41, 1.28, 0.9, 3.1, 4.6], "bonds_at_the_saddle": "C–H 1.72 Å", "log10_prefactor": 14.3}, {"step": "2 H* → H2*", "times": "7/2", "note": "Its top is the highest of several saddles.", "rev-vdW-DF2": [0.57, 0.78, 5.4, 6.9, 7.9], "r²SCAN+rVV10": [0.86, 0.87, 4.4, 6.1, 7.3], "optB88-vdW": [0.44, 0.78, 5.5, 7.0, 8.0], "RPBE": [0.36, 0.74, 5.8, 7.3, 8.3], "bonds_at_the_saddle": "H–H 1.26 Å", "log10_prefactor": 13.8}, {"step": "H2* → H2(g)", "times": "7/2", "rev-vdW-DF2": [0.04, 0.04, 11.8, 11.7, 11.6], "r²SCAN+rVV10": [0.04, 0.04, 11.8, 11.7, 11.6], "optB88-vdW": [0.05, 0.05, 11.6, 11.6, 11.5], "RPBE": [-0.01, 0.0, 12.3, 12.1, 11.9], "log10_prefactor": 12.0}, {"step": "Ni* → Ni(s)", "reaction_energy_eV": {"rev-vdW-DF2": -0.96, "r²SCAN+rVV10": -1.2, "optB88-vdW": -0.92, "RPBE": -0.87}}, {"step": "1/3 Ni(s) + Al* → 1/3 NiAl3(s)", "times": "3", "reaction_energy_eV": {"rev-vdW-DF2": -0.74, "r²SCAN+rVV10": -0.82, "optB88-vdW": -0.7, "RPBE": -0.86}}]}, {"dose": "Al(CH3)3", "sum": "5 Al(CH3)3(g) + C2* + C* → 2 Al(s) + 3 Al* + CCHCHCC* + 13/2 C2H2(g) + 15 H2(g)", "steps": [{"step": "Al(CH3)3(g) → Al(CH3)3*", "times": "5", "rev-vdW-DF2": [-0.91, 0.0, 5.0, 4.9, 4.9], "r²SCAN+rVV10": [-1.08, 0.0, 5.0, 4.9, 4.9], "optB88-vdW": [-0.93, 0.0, 5.0, 4.9, 4.9], "RPBE": [0.05, 0.05, -0.9, -0.6, -0.3]}, {"step": "Al(CH3)3* → Al(CH3)2* + CH3*", "times": "5", "rev-vdW-DF2": [-0.11, 0.13, 11.9, 12.1, 12.2], "r²SCAN+rVV10": [-0.26, 0.06, 12.5, 12.6, 12.7], "optB88-vdW": [0.0, 0.21, 11.0, 11.4, 11.6], "RPBE": [-0.08, 0.19, 11.2, 11.6, 11.8], "bonds_at_the_saddle": "Al–C 2.90 Å", "log10_prefactor": 13.2}, {"step": "Al(CH3)2* → Al(CH3)* + CH3*", "times": "5", "rev-vdW-DF2": [0.25, 0.42, 7.2, 8.0, 8.5], "r²SCAN+rVV10": [0.08, 0.36, 7.8, 8.5, 8.9], "optB88-vdW": [0.37, 0.45, 6.8, 7.7, 8.2], "RPBE": [0.39, 0.56, 5.7, 6.7, 7.4], "bonds_at_the_saddle": "Al–C 3.01 Å", "log10_prefactor": 11.7}, {"step": "Al(CH3)* → Al* + CH3*", "times": "5", "rev-vdW-DF2": [1.26, 1.47, -3.4, -0.7, 1.2], "r²SCAN+rVV10": [1.33, 1.69, -5.6, -2.5, -0.4], "optB88-vdW": [1.33, 1.47, -3.3, -0.6, 1.3], "RPBE": [1.63, 1.81, -6.9, -3.6, -1.3], "bonds_at_the_saddle": "Al–C 3.02 Å", "log10_prefactor": 12.3}, {"step": "CH3* → CH2* + H*", "times": "15", "rev-vdW-DF2": [0.4, 0.87, 5.1, 6.5, 7.5], "r²SCAN+rVV10": [0.36, 0.89, 5.0, 6.4, 7.5], "optB88-vdW": [0.43, 0.92, 4.6, 6.1, 7.2], "RPBE": [0.53, 0.96, 4.2, 5.8, 6.9], "bonds_at_the_saddle": "C–H 1.88 Å", "log10_prefactor": 14.2}, {"step": "CH2* → CH* + H*", "times": "15", "rev-vdW-DF2": [-0.35, 0.29, 10.6, 11.1, 11.4], "r²SCAN+rVV10": [-0.42, 0.27, 10.8, 11.2, 11.5], "optB88-vdW": [-0.31, 0.34, 10.1, 10.6, 11.0], "RPBE": [-0.32, 0.3, 10.5, 11.0, 11.3], "bonds_at_the_saddle": "C–H 1.61 Å", "log10_prefactor": 13.6}, {"step": "C2* + CH* → CHCC*", "rev-vdW-DF2": [-0.08, 1.25, -0.4, 1.9, 3.5], "r²SCAN+rVV10": [-0.04, 1.3, -1.0, 1.4, 3.1], "optB88-vdW": [-0.02, 1.33, -1.3, 1.1, 2.9], "RPBE": [-0.15, 1.19, 0.2, 2.4, 4.0], "bonds_at_the_saddle": "C–C 1.95 Å", "log10_prefactor": 12.8}, {"step": "2 CH* → C2H2*", "times": "13/2", "rev-vdW-DF2": [-0.52, 0.97, 2.6, 4.4, 5.7], "r²SCAN+rVV10": [-0.52, 1.05, 1.7, 3.7, 5.1], "optB88-vdW": [-0.5, 0.96, 2.7, 4.5, 5.8], "RPBE": [-0.55, 0.98, 2.5, 4.3, 5.6], "bonds_at_the_saddle": "C–C 2.20 Å", "log10_prefactor": 13.0}, {"step": "C2H2* → C2H2(g)", "times": "13/2", "rev-vdW-DF2": [2.15, 2.15, -5.3, -1.4, 1.3], "r²SCAN+rVV10": [2.46, 2.46, -8.5, -4.1, -1.0], "optB88-vdW": [2.06, 2.06, -4.3, -0.6, 2.0], "RPBE": [1.46, 1.46, 2.0, 4.6, 6.5], "log10_prefactor": 17.5}, {"step": "CH* + C* → CHC*", "rev-vdW-DF2": [-0.31, 1.16, 0.8, 2.9, 4.4], "r²SCAN+rVV10": [-0.29, 1.27, -0.4, 2.0, 3.7], "optB88-vdW": [-0.31, 1.13, 1.1, 3.2, 4.7], "RPBE": [-0.33, 1.18, 0.6, 2.8, 4.3], "bonds_at_the_saddle": "C–C 2.28 Å", "log10_prefactor": 13.1}, {"step": "CHCC* + CHC* → CCHCHCC*", "rev-vdW-DF2": [-0.85, 0.7, 5.5, 6.8, 7.7], "r²SCAN+rVV10": [-0.62, 0.79, 4.6, 6.1, 7.1], "optB88-vdW": [-0.88, 0.76, 4.8, 6.3, 7.2], "RPBE": [-1.15, 0.61, 6.4, 7.6, 8.4], "bonds_at_the_saddle": "C–C 2.14 Å", "log10_prefactor": 13.0}, {"step": "2 H* → H2*", "times": "15", "values": "as above"}, {"step": "H2* → H2(g)", "times": "15", "values": "as above"}, {"step": "Al* → Al(s)", "times": "2", "reaction_energy_eV": {"rev-vdW-DF2": -0.18, "r²SCAN+rVV10": -0.28, "optB88-vdW": -0.12, "RPBE": -0.33}}]}, {"dose": "H2", "sum": "2 Al(s) + CCHCHCHC* + CCHCHCC* + 5/2 H2(g) → 2 AlCp(g)", "steps": [{"step": "H2(g) → H2*", "times": "5/2", "rev-vdW-DF2": [-0.04, 0.0, 5.8, 5.7, 5.7], "r²SCAN+rVV10": [-0.04, 0.0, 5.8, 5.7, 5.7], "optB88-vdW": [-0.05, 0.0, 5.8, 5.7, 5.7], "RPBE": [0.01, 0.01, 5.8, 5.7, 5.7]}, {"step": "H2* → 2 H*", "times": "5/2", "note": "Its top is the highest of several saddles.", "rev-vdW-DF2": [-0.57, 0.21, 8.8, 9.0, 9.2], "r²SCAN+rVV10": [-0.86, 0.01, 10.9, 10.8, 10.7], "optB88-vdW": [-0.44, 0.33, 7.5, 8.0, 8.3], "RPBE": [-0.36, 0.38, 6.9, 7.5, 7.9], "bonds_at_the_saddle": "H–H 1.26 Å", "log10_prefactor": 10.9}, {"step": "CCHCHCC* + H* → CCHCHCHC*", "rev-vdW-DF2": [-0.73, 1.3, -1.2, 1.2, 2.9], "r²SCAN+rVV10": [-0.68, 1.34, -1.6, 0.8, 2.6], "optB88-vdW": [-0.74, 1.4, -2.2, 0.4, 2.2], "RPBE": [-0.86, 1.45, -2.8, -0.1, 1.8], "bonds_at_the_saddle": "C–H 1.57 Å", "log10_prefactor": 12.7}, {"step": "CCHCHCHC* → cyclo[CCCHCHCH]*", "times": "2", "rev-vdW-DF2": [0.09, 0.79, 4.8, 6.2, 7.3], "r²SCAN+rVV10": [0.18, 0.94, 3.2, 4.9, 6.2], "optB88-vdW": [0.06, 0.76, 5.1, 6.5, 7.5], "RPBE": [0.02, 0.79, 4.7, 6.2, 7.2], "bonds_at_the_saddle": "C–C 2.06 Å", "log10_prefactor": 13.2}, {"step": "cyclo[CCCHCHCH]* + H* → cyclo[CCHCHCHCH]*", "times": "2", "rev-vdW-DF2": [-0.14, 0.56, 6.8, 7.9, 8.7], "r²SCAN+rVV10": [0.0, 0.71, 5.3, 6.6, 7.6], "optB88-vdW": [-0.15, 0.54, 7.1, 8.2, 8.9], "RPBE": [-0.01, 0.65, 6.0, 7.2, 8.1], "bonds_at_the_saddle": "C–H 1.69 Å", "log10_prefactor": 12.9}, {"step": "cyclo[CCHCHCHCH]* + H* → (Cp)*", "times": "2", "rev-vdW-DF2": [-0.32, 0.75, 6.2, 7.6, 8.6], "r²SCAN+rVV10": [-0.31, 0.82, 5.4, 7.0, 8.1], "optB88-vdW": [-0.28, 0.72, 6.5, 7.9, 8.8], "RPBE": [-0.35, 0.54, 8.4, 9.4, 10.1], "bonds_at_the_saddle": "C–H 1.81 Å", "log10_prefactor": 14.2}, {"step": "Al(s) → Al*", "times": "2", "reaction_energy_eV": {"rev-vdW-DF2": 0.18, "r²SCAN+rVV10": 0.28, "optB88-vdW": 0.12, "RPBE": 0.33}}, {"step": "Al* + (Cp)* → Al(Cp)*", "times": "2", "rev-vdW-DF2": [-1.19, 0.46, 8.4, 9.2, 9.8], "r²SCAN+rVV10": [-1.3, 0.59, 7.0, 8.1, 8.9], "optB88-vdW": [-1.3, 0.38, 9.2, 9.9, 10.4], "RPBE": [-1.91, 0.34, 9.7, 10.3, 10.8], "bonds_at_the_saddle": "Al–C 3.32 Å", "log10_prefactor": 13.3}, {"step": "Al(Cp)* → AlCp(g)", "times": "2", "rev-vdW-DF2": [2.35, 2.35, -7.9, -3.7, -0.9], "r²SCAN+rVV10": [2.86, 2.86, -13.4, -8.3, -4.7], "optB88-vdW": [2.29, 2.29, -7.3, -3.2, -0.4], "RPBE": [1.71, 1.71, -1.1, 1.9, 3.9], "log10_prefactor": 16.9}]}]}, "competing_reactions": {"fastest_steps_of_each_reactant_and_ligand": {"Ni(CH2CHCH2)(Cp)*": [{"step": "Ni(CH2CHCH2)(Cp)* → Ni(CH2CHCH2)Cp(g)", "rev-vdW-DF2": [0.6, 0.6, 10.8, 11.7, 12.4], "r²SCAN+rVV10": [0.67, 0.67, 10.1, 11.2, 11.9], "optB88-vdW": [0.69, 0.69, 9.9, 10.9, 11.7], "RPBE": [-0.18, 0.0, 13.0, 13.1, 13.1], "log10_prefactor": 17.1}, {"step": "Ni(CH2CHCH2)(Cp)* → Ni(cyclo[CCHCHCHCH])(CH2CHCH2)* + H*", "values": "as above"}, {"step": "Ni(CH2CHCH2)(Cp)* → Ni(CH2CHCH)(Cp)* + H*", "rev-vdW-DF2": [-0.91, 0.97, 3.6, 5.1, 6.1], "r²SCAN+rVV10": [-1.22, 0.89, 4.4, 5.7, 6.7], "optB88-vdW": [-0.7, 1.06, 2.6, 4.2, 5.4], "RPBE": [-0.02, 1.39, -0.9, 1.3, 2.9], "bonds_at_the_saddle": "C–H 1.67 Å", "log10_prefactor": 13.6}], "Al(CH3)3*": [{"step": "Al(CH3)3* → Al(CH3)2* + CH3*", "values": "as above"}, {"step": "Al(CH3)3* → Al(CH3)3(g)", "rev-vdW-DF2": [0.91, 0.91, 8.6, 10.2, 11.2], "r²SCAN+rVV10": [1.08, 1.08, 6.8, 8.6, 9.9], "optB88-vdW": [0.93, 0.93, 8.4, 10.0, 11.0], "RPBE": [-0.05, 0.0, 13.0, 13.1, 13.1], "log10_prefactor": 18.2}], "H2*": [{"step": "H2* → H2(g)", "values": "as above"}, {"step": "H2* → 2 H*", "values": "as above"}], "CH2CHCH2*": [{"step": "CH2CHCH2* → CH2CHCH* + H*", "rev-vdW-DF2": [0.18, 0.87, 4.7, 6.0, 7.0], "r²SCAN+rVV10": [0.0, 0.78, 5.6, 6.8, 7.7], "optB88-vdW": [0.27, 0.97, 3.6, 5.2, 6.2], "RPBE": [0.43, 1.09, 2.3, 4.1, 5.3], "bonds_at_the_saddle": "C–H 1.79 Å", "log10_prefactor": 13.7}], "(Cp)*": [{"step": "(Cp)* → cyclo[CCHCHCHCH]* + H*", "rev-vdW-DF2": [0.32, 1.06, 4.3, 6.1, 7.4], "r²SCAN+rVV10": [0.31, 1.13, 3.6, 5.5, 6.9], "optB88-vdW": [0.28, 1.0, 5.0, 6.7, 7.9], "RPBE": [0.35, 0.89, 6.2, 7.7, 8.7], "bonds_at_the_saddle": "C–H 1.81 Å", "log10_prefactor": 15.5}], "CH3*": [{"step": "CH3* → CH2* + H*", "values": "as above"}, {"step": "CH3* → CH3(g)", "rev-vdW-DF2": [1.69, 1.69, -0.5, 2.4, 4.4], "r²SCAN+rVV10": [1.69, 1.69, -0.6, 2.4, 4.4], "optB88-vdW": [1.59, 1.59, 0.5, 3.3, 5.2], "RPBE": [1.12, 1.12, 5.5, 7.4, 8.7], "log10_prefactor": 17.2}]}, "the_precursor_alone": {"about": "One dose and purge of the precursor on the clean face at 400 °C, in rev-vdW-DF2's simulation.", "gases_given_off_less_taken_up_per_nm2": {"H2(g)": 1.9, "Ni(CH2CHCH2)Cp(g)": -0.48}, "left_on_each_nm2": {"C2*": 1.0, "CCHCHCHC*": 0.28, "C*": 0.24}, "one_of_its_routes": "3/2 NiAl(s) + Ni(CH2CHCH2)Cp(g) → 1/2 Ni5Al3(s) + CCHCHCHC* + 7/2 H2(g) + 3/2 C2*", "steps": [{"step": "Ni(CH2CHCH2)Cp(g) → Ni(CH2CHCH2)(Cp)*", "values": "as above"}, {"step": "Ni(CH2CHCH2)(Cp)* → Ni(cyclo[CCHCHCHCH])(CH2CHCH2)* + H*", "values": "as above"}, {"step": "Ni(cyclo[CCHCHCHCH])(CH2CHCH2)* → Ni(CH2CHCH2)* + cyclo[CCHCHCHCH]*", "values": "as above"}, {"step": "cyclo[CCHCHCHCH]* → cyclo[CCCHCHCH]* + H*", "values": "as above"}, {"step": "cyclo[CCCHCHCH]* → CCHCHCHC*", "values": "as above"}, {"step": "Ni(CH2CHCH2)* → Ni(CH2CHCH)* + H*", "values": "as above"}, {"step": "Ni(CH2CHCH)* → Ni* + CH2CHCH*", "values": "as above"}, {"step": "CH2CHCH* → CHCHCH* + H*", "values": "as above"}, {"step": "CHCHCH* → C2H2* + CH*", "values": "as above"}, {"step": "C2H2* → CHC* + H*", "values": "as above"}, {"step": "CHC* → C2* + H*", "values": "as above"}, {"step": "CH* → C* + H*", "values": "as above"}, {"step": "2 C* → C2*", "times": "1/2", "rev-vdW-DF2": [-0.28, 1.66, -4.2, -1.1, 1.0], "r²SCAN+rVV10": [-0.2, 1.82, -5.9, -2.5, -0.2], "optB88-vdW": [-0.33, 1.68, -4.5, -1.4, 0.8], "RPBE": [-0.38, 1.75, -5.2, -2.0, 0.3], "bonds_at_the_saddle": "C–C 2.00 Å", "log10_prefactor": 13.4}, {"step": "2 H* → H2*", "times": "7/2", "values": "as above"}, {"step": "H2* → H2(g)", "times": "7/2", "values": "as above"}, {"step": "Ni* → Ni(s)", "values": "as above"}, {"step": "5/2 NiAl(s) → 1/2 Ni5Al3(s) + Al*", "times": "3/5", "reaction_energy_eV": {"rev-vdW-DF2": 1.19, "r²SCAN+rVV10": 1.42, "optB88-vdW": 1.12, "RPBE": 1.33}}, {"step": "2/3 Ni(s) + Al* → 1/3 Ni2Al3(s)", "times": "3/2", "reaction_energy_eV": {"rev-vdW-DF2": -1.22, "r²SCAN+rVV10": -1.33, "optB88-vdW": -1.2, "RPBE": -1.33}}, {"step": "5/9 Ni2Al3(s) → 2/9 Ni5Al3(s) + Al*", "times": "9/10", "reaction_energy_eV": {"rev-vdW-DF2": 0.91, "r²SCAN+rVV10": 1.05, "optB88-vdW": 0.9, "RPBE": 1.02}}]}, "by_thermodynamics": {"about": "Each reactant's most favourable overall reaction by itself or with the film, whatever its rate, among the calculated solids and this network's gases, by rev-vdW-DF2's free energy at 300 °C.", "Ni(CH2CHCH2)Cp": {"reaction": "3/2 NiAl(s) + Ni(CH2CHCH2)Cp(g) → 1/2 Ni5Al3(s) + 11/2 C(s) + 5/2 CH4(g)", "electronic energy, and free energy at 200, 300 and 400 °C with each gas at 1 bar, in eV": {"rev-vdW-DF2": [-4.69, -5.39, -5.53, -5.65], "r²SCAN+rVV10": [-4.73, -5.43, -5.56, -5.68], "optB88-vdW": [-4.82, -5.52, -5.65, -5.78], "RPBE": [-3.86, -4.56, -4.69, -4.82]}, "agreement": "The functionals agree on the sign at 300 °C, where they differ by up to 0.96 eV, or 18% of its mean size."}, "Al(CH3)3": {"reaction": "2 NiAl(s) + Al(CH3)3(g) → Ni2Al3(s) + 3/4 C(s) + 9/4 CH4(g)", "electronic energy, and free energy at 200, 300 and 400 °C with each gas at 1 bar, in eV": {"rev-vdW-DF2": [-1.76, -2.04, -2.1, -2.16], "r²SCAN+rVV10": [-1.78, -2.06, -2.12, -2.18], "optB88-vdW": [-1.71, -1.98, -2.04, -2.1], "RPBE": [-1.58, -1.86, -1.92, -1.98]}, "agreement": "The functionals agree on the sign at 300 °C, where they differ by up to 0.20 eV, or 10% of its mean size."}, "H2": "none"}, "decomposition_in_the_gas": {"method": "Single points in Gaussian bases in our DFT code, on PBE0-D3(BJ) structures, for the single steps that a search with the learned potential OrbMol-v2 found likeliest. Saddles have transition-state theory's rates, and bonds that break without one a ceiling, from rejoining at every collision. The rates are for 10 Pa of the vapour in 100 Pa of N2, and are forward ones alone, so less is lost where the products rejoin. Surfaces, chains and routes of several steps aren't counted, and can be far faster. Against 5 measured rates of silanes' and aluminium alkyls' eliminations at high pressure, the rates were off by a mean factor of 18.1 in ωB97M-V, 19.8 in PBE0-D3(BJ) and 86.0 in r²SCAN-D4. As free-energy barriers, in ωB97M-V, 8 differences between them of over 0.2 eV (0.68 on average) were 29% off, and 100% had the right sign. So ωB97M-V missed our pass mark (tenfold, with differences under 50% off and 85% right in sign). No transition metal's rate was checked, nor the slowing at low pressure. These rates aren't in the simulation.", "Ni(CH2CHCH2)Cp": {"fastest_at_400_°C": "Ni(CH2CHCH2)Cp → NiHCp + CH2CCH2", "doubts": ["Some of these results are doubtful; see the notes after them."], "log10 of a ceiling on the calculated channels' forward rate per second at 200, 300 and 400 °C": {"ωB97M-V": [-7.3, -2.6, 0.7], "PBE0-D3(BJ)": [-8.6, -3.6, -0.2], "r²SCAN-D4": [-12.4, -6.8, -2.9], "ωB97M(2)": [-23.1, -15.6, -10.4], "CCSD(T)": [-15.0, -8.9, -4.7]}, "notes_on_the_results": {"doubts": ["The fastest channel, Ni(CH2CHCH2)Cp → NiHCp + CH2CCH2, needs a change of spin, so its real rate may be lower by many powers of ten.", "ωB97M-V's energy of Ni(CH2CHCH2)Cp → NiHCp + CH2CCH2 is 70 kJ/mol below CCSD(T)'s 337 (both electronic), so the main value is unsure.", "The energy of Ni(CH2CHCH2)Cp → NiHCp + CH2CCH2 by ωB97M(2) lies 97 kJ/mol outside the other functionals' 267 to 313 (all electronic). Either side may be wrong."]}}, "Al(CH3)3": {"fastest_at_400_°C": "Al(CH3)3 → Al(CH3)2 + CH3", "log10 of a ceiling on the calculated channels' forward rate per second at 200, 300 and 400 °C": {"ωB97M-V": [-21.6, -14.8, -9.9], "PBE0-D3(BJ)": [-18.9, -12.6, -8.1], "r²SCAN-D4": [-17.6, -11.4, -7.1], "ωB97M(2)": [-21.1, -14.3, -9.6], "CCSD(T)": [-20.3, -13.7, -9.0]}}, "H2": {"fastest_at_400_°C": "H2 → 2 H", "log10 of a ceiling on the calculated channels' forward rate per second at 200, 300 and 400 °C": {"ωB97M-V": [-39.8, -31.6, -25.8], "PBE0-D3(BJ)": [-38.0, -30.1, -24.5], "r²SCAN-D4": [-39.4, -31.3, -25.6], "ωB97M(2)": [-39.8, -31.6, -25.8], "CCSD(T)": [-40.2, -31.9, -26.1]}}}}, "simulated_growth": {"about": "Simulated every 25 °C. Growth is the metal's atoms a nm² in the last cycle, and counts from 0.15. It's unlimited, as in chemical vapour deposition, if it's over 30 or if a dose of the precursor by itself still deposits over a quarter as much after 200 to 1,900 s of it, on the shared steps, which lack any traps or routes that this cycle's add. That deposit may then still be changing, by tenfold or more. What one reactant deposits otherwise is named at about that share, and etching is a net loss of the metal. Such rates assume an endless supply of gas. Self-limited growth needn't be saturated, since the cycle may clear the residues that stop a reactant by itself. A window is where growth is self-limited, the metal's share of the deposit is within 9 at.% of the film's, the precursor doesn't go on depositing with its residues, and no foreign solid is named. One is named only if it's favoured at the end of every dose (in unlimited growth, of the precursor's), among the elements and the incomplete set of compounds, nearly all binary, that were calculated. The face also has to hold over one atom a nm² of each of its foreign elements, even if only in whole ligands, so a solid may be favoured within a window too. Of several, the one that gains most for each of its atoms is named, though another may be more stable. Wherever growth passed those tests as self-limited, up to five cycles were also run with the precursor's dose 100 times as long, and likewise with that of any co-reactant with Al or Zn. The precursor's part of a deposit is its metal, and that co-reactant's is all the rest. Unless that part was then under 4.5 atoms a nm², or under 7.5 times the usual growth, whole runs followed with the dose 10 and 100 times as long, and one that swings gives its mean. A rise from one length to the next is steep if each usual dose's length adds over 0.15 atoms a nm², and over a quarter of the usual growth. Growth doesn't count as self-limited where that part passes 45 atoms a nm² (80 for the precursor on a metal, with a co-reactant of Si or B, or with one of Al or Zn where the precursor alone deposits under 0.15) with or after a steep rise, even if it then levels off. Where the hundredfold dose gave under 45, but over 13.5 and over 22.5 times the usual growth, a dose 1,000 times as long was run too, which counts only if its own rise is steep. All those runs start from the clean face, which a longer dose can poison sooner, so a rise can be missed. The amounts are given up to 400 °C, and not for the further runs. All four functionals put every checked deposition from a halide, a carbonyl or RuO4 too far uphill, by about half of its enthalpy's mean size, so a lack of growth, or etching, may be false even where they agree.", "doubt": "The precursor's carbon has no sink in the model's main runs, so any that stays shuts the face, and limits the growth by assumption. A lack of deposition by the precursor alone, or a window's upper end, is therefore no sign that it's stable. In the other limit, if its carbon can also become graphite with no barrier, which may be too easy, the precursor alone first goes on depositing at 400 °C in rev-vdW-DF2. Only bare C atoms and chains become graphite, so any other fragments can jam the face, and delay that by over 100 K.", "rev-vdW-DF2": {"outcomes": {"50 to 225 °C": "no growth of NiAl, with solid C favoured", "250 °C": "the cycles deposit an excess of the co-reactant's metal, with solid C favoured", "275 to 450 °C": "self-limited growth, off the film's composition, with solid C favoured", "475 to 600 °C": "self-limited growth, off the film's composition", "625 to 650 °C": "the cycles deposit an excess of the co-reactant's metal, off the film's composition"}, "°C": [100, 150, 200, 250, 300, 350, 400], "Ni in a cycle": [0.036, 0.13, 0.4], "Al in a cycle": [0.015, 2.3, 4.0, 5.7, 6.7], "Ni from the precursor alone, with no sink for its carbon": [0.0095, 0, 0, 0, 0, 0, 0], "Ni from the precursor alone, if its residues can form solids, and its carbon graphite, with no barrier": [0.0098, 0.0072, 0, 0, 0, 0.043, 0.43], "atoms a nm² in a cycle with longer doses of Al(CH3)3": {"275 °C": {"times as long": [1, 10, 100], "Ni": [0.24, 0.18, 0.15], "Al": [3.4, 4.6, 4.7]}, "300 °C": {"times as long": [1, 10, 100], "Ni": [0.33], "Al": [4.0, 5.5, 5.8]}, "325 °C": {"times as long": [1, 10, 100], "Al": [5.2, 5.8, 7.0]}, "350 °C": {"times as long": [1, 10, 100], "Ni": [0.4, 0.4, 0.4], "Al": [5.7, 6.3, 8.3]}, "375 °C": {"times as long": [1, 10, 100], "Al": [6.0, 7.1, 9.7]}, "400 °C": {"times as long": [1, 10, 100], "Al": [6.7, 8.2, 12]}}, "still_changing_in_the_last_cycle": "175 to 250 °C", "earlier_cycles_that_did_grow_where_the_last_doesn't,_if_ten_or_more": {"150 °C": 25, "175 °C": 48, "200 °C": 56, "225 °C": 54}, "C left in broken ligands by its first dose": [0.6, 1.1, 1.9, 2.5, 2.9, 3.4, 3.9], "at_225_°C_where_the_cycles_give_no_growth": {"left_on_each_nm2": {"Al*": 13, "Al(CH3)*": 7.2, "Ni(Cp)*": 0.66, "C*": 0.095}, "most_limiting_step": "Ni(CH2CHCH2)(Cp)* → Ni(cyclo[CCHCHCHCH])(CH2CHCH2)* + H*, in the dose and purge of Ni(CH2CHCH2)Cp. Its barrier on the bare face is 0.79 eV. Made ten times faster both ways, it raises the growth a few cycles later from 0.091 to 0.24, the most of 39 tried that pile up no residue. Over the last 20 of 200 more cycles the mean growth is 0.24 with that haste, and 0.037 without."}}, "r²SCAN+rVV10": {"outcomes": {"50 to 100 °C": "no growth of NiAl, with solid C favoured", "125 to 150 °C": "self-limited growth, off the film's composition, with solid C favoured", "175 °C": "self-limited growth, with solid C favoured", "200 to 475 °C": "self-limited growth, off the film's composition, with solid C favoured", "500 °C": "growth, off the film's composition, with solid C favoured; the deposit rises steeply with a longer dose of Al(CH3)3, to several layers", "525 °C": "the cycles deposit an excess of the co-reactant's metal, off the film's composition, with solid C favoured", "550 to 650 °C": "the cycles deposit an excess of the co-reactant's metal, off the film's composition"}, "°C": [100, 150, 200, 250, 300, 350, 400], "Ni in a cycle": [0.037, 0.57, 0.81, 0.69], "Al in a cycle": [0, 0.15, 1.7, 4.3, 9.3], "Ni from the precursor alone, with no sink for its carbon": [0.007, 0, 0, 0, 0, 0, 0], "Ni from the precursor alone, if its residues can form solids, and its carbon graphite, with no barrier": [0.007, 0, 0, 0, 0, 0.084, 0.72], "atoms a nm² in a cycle with longer doses of Al(CH3)3": {"275 °C": {"times as long": [1, 10, 100], "Ni": [0.57, 0.74], "Al": [0.88, 1.5, 4.7]}, "300 °C": {"times as long": [1, 10, 100], "Ni": [0.57, 0.69, 0.74], "Al": [1.7, 3.0, 6.6]}, "325 °C": {"times as long": [1, 10, 100], "Ni": [0.73, 0.76, 0.77], "Al": [2.4, 6.2, 8.8]}, "350 °C": {"times as long": [1, 10, 100], "Ni": [0.81, 0.82, 0.83], "Al": [4.3, 7.8, 11]}, "375 °C": {"times as long": [1, 10, 100], "Ni": [0.78, 0.78, 0.78], "Al": [7.2, 10, 14]}, "400 °C": {"times as long": [1, 10, 100, 1000], "Ni": [0.69, 0.69, 0.69, 0.69], "Al": [9.3, 12, 16, 30]}}, "still_changing_in_the_last_cycle": "150 to 275 °C", "C left in broken ligands by its first dose": [5.6, 7.0, 6.4, 6.1, 6.3, 6.9, 8.0], "at_100_°C_where_the_cycles_give_no_growth": {"left_on_each_nm2": {"Al(CH3)*": 8.5, "Ni(CH2CHCH2)*": 1.6, "CCHCHCHC*": 0.93, "C2H2*": 0.49}, "most_limiting_step": "Ni(CH2CHCH)* → Ni* + CH2CHCH*, in the dose and purge of Al(CH3)3. Its barrier on the bare face is 1.04 eV. Made ten times faster both ways, it raises the growth a few cycles later from 0.037 to 0.11, the most of 24 tried that pile up no residue. Over the last 20 of 200 more cycles the mean growth is 0.076 with that haste, and 0.036 without. It makes a bare adatom, which real growth may not need."}}, "optB88-vdW": {"outcomes": {"50 to 250 °C": "no growth of NiAl, with solid C favoured", "275 to 500 °C": "self-limited growth, off the film's composition, with solid C favoured", "525 to 650 °C": "the cycles deposit an excess of the co-reactant's metal, off the film's composition"}, "°C": [100, 150, 200, 250, 300, 350, 400], "Ni in a cycle": [0, 0.051, 0.029, 0.29, 0.43], "Al in a cycle": [0.008, 0.076, 0.046, 0.86, 0.66, 1.9], "Ni from the precursor alone, with no sink for its carbon": [0, 0.014, 0, 0, 0, 0, 0], "Ni from the precursor alone, if its residues can form solids, and its carbon graphite, with no barrier": [0, 0.015, 0.011, 0.0059, 0, 0.007, 0.068], "atoms a nm² in a cycle with longer doses of Al(CH3)3": {"375 °C": {"times as long": [1, 10, 100], "Ni": [0.41, 0.42, 0.42], "Al": [1.2, 1.4, 7.8]}, "400 °C": {"times as long": [1, 10, 100, 1000], "Ni": [0.43, 0.43, 0.43, 0.43], "Al": [1.9, 6.7, 15, 27]}}, "still_changing_in_the_last_cycle": "125 and 175 to 250 °C", "earlier_cycles_that_did_grow_where_the_last_doesn't,_if_ten_or_more": {"225 °C": 33, "250 °C": 38}, "C left in broken ligands by its first dose": [0.43, 0.66, 1.2, 2.0, 2.6, 3.1, 3.4], "at_250_°C_where_the_cycles_give_no_growth": {"left_on_each_nm2": {"Al*": 13, "Al(CH3)*": 6.4, "Ni(Cp)*": 0.51, "CCHCHCC*": 0.17}, "most_limiting_step": "Ni(CH2CHCH2)(Cp)* → Ni(cyclo[CCHCHCHCH])(CH2CHCH2)* + H*, in the dose and purge of Ni(CH2CHCH2)Cp. Its barrier on the bare face is 0.89 eV. Made ten times faster both ways, it raises the growth a few cycles later from 0.11 to 0.31, the most of 38 tried that pile up no residue. Over the last 20 of 200 more cycles the mean growth is 0.33 with that haste, and 0.1 without."}}, "RPBE": {"outcomes": {"50 to 150 °C": "no growth of NiAl", "175 to 325 °C": "no growth of NiAl, with solid C favoured", "350 to 375 °C": "no growth of NiAl, with solid C favoured; the co-reactant by itself, from the clean face, goes on depositing its own metal", "400 to 425 °C": "the cycles deposit an excess of the co-reactant's metal, with solid C favoured; the co-reactant by itself, from the clean face, goes on depositing its own metal", "450 to 650 °C": "the cycles deposit an excess of the co-reactant's metal; the co-reactant by itself, from the clean face, goes on depositing its own metal"}, "°C": [100, 150, 200, 250, 300, 350, 400], "Ni in a cycle": [0, 0, 0, 0, 0, 0, 0], "Al in a cycle": [0, 0, 0, 0.0055, 0, 0.3, 1.1], "Ni from the precursor alone, with no sink for its carbon": [0, 0, 0, 0, 0, 0, 0], "Ni from the precursor alone, if its residues can form solids, and its carbon graphite, with no barrier": [0, 0, 0, 0, 0, 0, 0], "atoms from Al(CH3)3 alone, in one dose after a long exposure of the clean face": [0, 0, 0, 0, 0.013, 0.19, 0.16], "still_changing_in_the_last_cycle": "325 °C", "C left in broken ligands by its first dose": [0, 0, 0, 0, 0, 0, 0], "at_375_°C_where_the_cycles_give_no_growth": {"left_on_each_nm2": {"Al*": 13, "Al(CH3)*": 4.1}}}, "rev-vdW-DF2, if every adsorbate crowds every other": {"50 to 325 °C": "no growth of NiAl, with solid C favoured", "350 to 650 °C": "no growth of NiAl"}}, "one_simulated_cycle": {"about": "Cycle 47 of rev-vdW-DF2's simulation at 350 °C, on each nm². Only the largest amounts are given.", "doses": [{"dose": "Ni(CH2CHCH2)Cp", "gases_given_off_less_taken_up": {"H2(g)": 1.6, "Ni(CH2CHCH2)Cp(g)": -0.4}, "left_after_its_purge": {"Al*": 13, "Al(CH3)*": 6.1, "C2*": 0.6, "CCHCHCHC*": 0.32, "C*": 0.29}, "change_in_solids": {"Al(s)": -1.0, "NiAl3(s)": 0.35}}, {"dose": "Al(CH3)3", "gases_given_off_less_taken_up": {"H2(g)": 30, "Al(CH3)3(g)": -12, "AlH(CH3)2(g)": 4.1, "C2H2(g)": 4.0, "CH3(g)": 0.73, "AlCp(g)": 0.13, "Al(CH3)2Cp(g)": 0.053}, "left_after_its_purge": {"Al*": 13, "Al(CH3)*": 7.4, "CCHCHCC*": 3.5, "CCHCHCHC*": 0.63, "CCHCHC*": 0.12, "cyclo[CCCHCHCH]*": 0.074}, "change_in_solids": {"Al(s)": 6.8}}, {"dose": "H2", "gases_given_off_less_taken_up": {"H2(g)": -7.2, "AlCp(g)": 1.9, "CH3CCH(g)": 1.8, "C2H2(g)": 0.97, "CpH(g)": 0.75, "AlH(CH3)2(g)": 0.31, "Al(CH3)2Cp(g)": 0.11}, "left_after_its_purge": {"Al*": 13, "Al(CH3)*": 6.2, "C*": 0.1}, "change_in_solids": {"Al(s)": -1.2}}]}, "simulated_window_up_to_400_°C": {"rev-vdW-DF2": "none", "r²SCAN+rVV10": "none", "optB88-vdW": "none", "RPBE": "none", "agreement": "No functional has one.", "rev-vdW-DF2, if every adsorbate crowds every other": "none", "self-limited growth, without the window's other conditions": {"rev-vdW-DF2": "275 to 400 °C", "r²SCAN+rVV10": "125 to 400 °C", "optB88-vdW": "275 to 400 °C", "RPBE": "none"}}}